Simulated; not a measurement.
{"series": "recombinative desorption, as the strain changes (reaction: CH₃* + H* → CH₄(g); crystal: GaN; face: (0001); cover of the other sites: H; at two neighbouring top atoms (Ga–CH₃ and Ga–H), with one top atom in four uncovered)", "what_changes": "the strain", "about": "These values are gathered from the members' own records, and the series may have further members that aren't given here. A pair of members is compared in the methods that have both. The methods disagree on it if two put it in opposite orders, each by more than any stated margin, and it's otherwise too close to tell if one is within that margin. Signs are counted likewise. A percentage is null where the mean size is within the margin. Agreement between methods doesn't show that they're right.", "quantities": [{"quantity": "the barrier from the lowest earlier minimum on the surface to the saddle, in eV", "methods_and_checks": ["Plane-wave PAW DFT on slabs in the DFT code, with no zero-point terms. A learned potential proposed the structures, r²SCAN+rVV10 converged them, and any other method is a single point on those. This sort of step missed our check against measurements. Against 6 measured barriers to the desorption of H₂ from Si, Ge and diamond, and of HCl and HBr from Ge, with zero-point terms added and the lowest of our mechanisms for each, r²SCAN+rVV10 was off by 0.33 eV on average (15% of their mean size), and too high in 4. On the same structures the error was 0.34 eV (15%) in HSE06-D3(BJ), 0.43 eV (19%) in rev-vdW-DF2, 0.49 eV (21%) in RPBE. Of 8 differences over 0.3 eV between those cases, r²SCAN+rVV10 had the right sign in 8, and was off by 0.63 eV (39%) on average. Most of the references rest on desorption peaks with an assumed prefactor, and are uncertain by about 15%. The largest misses, on diamond, are each for one mechanism. RPBE has no dispersion term, so can put a state that dispersion binds, as it does a large adsorbed molecule, far too high. The methods' agreement is therefore also counted without it."], "members": [{"member": "strained by −3.0% in its plane", "r²SCAN+rVV10": 2.53, "HSE06-D3(BJ)": 2.62, "rev-vdW-DF2": 2.32, "RPBE": 2.35}, {"member": "strained by −1.5% in its plane", "r²SCAN+rVV10": 2.54, "HSE06-D3(BJ)": 2.63, "rev-vdW-DF2": 2.32, "RPBE": 2.36}, {"member": "none", "r²SCAN+rVV10": 2.54, "HSE06-D3(BJ)": 2.63, "rev-vdW-DF2": 2.33, "RPBE": 2.37}, {"member": "strained by +1.5% in its plane", "r²SCAN+rVV10": 2.54, "HSE06-D3(BJ)": 2.63, "rev-vdW-DF2": 2.32, "RPBE": 2.37}, {"member": "strained by +3.0% in its plane", "r²SCAN+rVV10": 2.53, "HSE06-D3(BJ)": 2.62, "rev-vdW-DF2": 2.31, "RPBE": 2.36}], "agreement": {"margin": 0.03, "all methods but RPBE": {"on_each_member's_sign": {"agree": 5, "disagree": 0}, "on_each_pair's_order": {"agree": 0, "disagree": 0, "too_close_to_tell": 10}}, "all methods": {"on_each_member's_sign": {"agree": 5, "disagree": 0}, "on_each_pair's_order": {"agree": 0, "disagree": 0, "too_close_to_tell": 10}}, "HSE06-D3(BJ) against r²SCAN+rVV10": {"on_each_member's_sign": {"agree": 5, "disagree": 0}, "on_each_pair's_order": {"agree": 0, "disagree": 0, "too_close_to_tell": 10}, "mean_difference": 0.09, "mean_absolute_difference_as_percent_of_the_mean_size": 3.5, "mean_absolute_difference_in_changes_between_members_as_percent_of_their_mean_size": null}, "rev-vdW-DF2 against r²SCAN+rVV10": {"on_each_member's_sign": {"agree": 5, "disagree": 0}, "on_each_pair's_order": {"agree": 0, "disagree": 0, "too_close_to_tell": 10}, "mean_difference": -0.216, "mean_absolute_difference_as_percent_of_the_mean_size": 8.5, "mean_absolute_difference_in_changes_between_members_as_percent_of_their_mean_size": null}, "RPBE against r²SCAN+rVV10": {"on_each_member's_sign": {"agree": 5, "disagree": 0}, "on_each_pair's_order": {"agree": 0, "disagree": 0, "too_close_to_tell": 10}, "mean_difference": -0.174, "mean_absolute_difference_as_percent_of_the_mean_size": 6.9, "mean_absolute_difference_in_changes_between_members_as_percent_of_their_mean_size": null}}}, {"quantity": "the largest rise on the whole way from the reactants to the products, any desorption included, in eV", "methods_and_checks": ["Plane-wave PAW DFT on slabs in the DFT code, with no zero-point terms. A learned potential proposed the structures, r²SCAN+rVV10 converged them, and any other method is a single point on those. This sort of step missed our check against measurements. Against 6 measured barriers to the desorption of H₂ from Si, Ge and diamond, and of HCl and HBr from Ge, with zero-point terms added and the lowest of our mechanisms for each, r²SCAN+rVV10 was off by 0.33 eV on average (15% of their mean size), and too high in 4. On the same structures the error was 0.34 eV (15%) in HSE06-D3(BJ), 0.43 eV (19%) in rev-vdW-DF2, 0.49 eV (21%) in RPBE. Of 8 differences over 0.3 eV between those cases, r²SCAN+rVV10 had the right sign in 8, and was off by 0.63 eV (39%) on average. Most of the references rest on desorption peaks with an assumed prefactor, and are uncertain by about 15%. The largest misses, on diamond, are each for one mechanism. RPBE has no dispersion term, so can put a state that dispersion binds, as it does a large adsorbed molecule, far too high. The methods' agreement is therefore also counted without it."], "members": [{"member": "strained by −3.0% in its plane", "r²SCAN+rVV10": 2.53, "HSE06-D3(BJ)": 2.62, "rev-vdW-DF2": 2.32, "RPBE": 2.35}, {"member": "strained by −1.5% in its plane", "r²SCAN+rVV10": 2.54, "HSE06-D3(BJ)": 2.63, "rev-vdW-DF2": 2.32, "RPBE": 2.36}, {"member": "none", "r²SCAN+rVV10": 2.54, "HSE06-D3(BJ)": 2.63, "rev-vdW-DF2": 2.33, "RPBE": 2.37}, {"member": "strained by +1.5% in its plane", "r²SCAN+rVV10": 2.54, "HSE06-D3(BJ)": 2.63, "rev-vdW-DF2": 2.32, "RPBE": 2.37}, {"member": "strained by +3.0% in its plane", "r²SCAN+rVV10": 2.53, "HSE06-D3(BJ)": 2.62, "rev-vdW-DF2": 2.31, "RPBE": 2.36}], "agreement": {"margin": 0.03, "all methods but RPBE": {"on_each_member's_sign": {"agree": 5, "disagree": 0}, "on_each_pair's_order": {"agree": 0, "disagree": 0, "too_close_to_tell": 10}}, "all methods": {"on_each_member's_sign": {"agree": 5, "disagree": 0}, "on_each_pair's_order": {"agree": 0, "disagree": 0, "too_close_to_tell": 10}}, "HSE06-D3(BJ) against r²SCAN+rVV10": {"on_each_member's_sign": {"agree": 5, "disagree": 0}, "on_each_pair's_order": {"agree": 0, "disagree": 0, "too_close_to_tell": 10}, "mean_difference": 0.09, "mean_absolute_difference_as_percent_of_the_mean_size": 3.5, "mean_absolute_difference_in_changes_between_members_as_percent_of_their_mean_size": null}, "rev-vdW-DF2 against r²SCAN+rVV10": {"on_each_member's_sign": {"agree": 5, "disagree": 0}, "on_each_pair's_order": {"agree": 0, "disagree": 0, "too_close_to_tell": 10}, "mean_difference": -0.216, "mean_absolute_difference_as_percent_of_the_mean_size": 8.5, "mean_absolute_difference_in_changes_between_members_as_percent_of_their_mean_size": null}, "RPBE against r²SCAN+rVV10": {"on_each_member's_sign": {"agree": 5, "disagree": 0}, "on_each_pair's_order": {"agree": 0, "disagree": 0, "too_close_to_tell": 10}, "mean_difference": -0.174, "mean_absolute_difference_as_percent_of_the_mean_size": 6.9, "mean_absolute_difference_in_changes_between_members_as_percent_of_their_mean_size": null}}}, {"quantity": "the reaction energy, in eV", "methods_and_checks": ["Plane-wave PAW DFT on slabs in the DFT code, with no zero-point terms. A learned potential proposed the structures, r²SCAN+rVV10 converged them, and any other method is a single point on those. This sort of step missed our check against measurements. Against 6 measured barriers to the desorption of H₂ from Si, Ge and diamond, and of HCl and HBr from Ge, with zero-point terms added and the lowest of our mechanisms for each, r²SCAN+rVV10 was off by 0.33 eV on average (15% of their mean size), and too high in 4. On the same structures the error was 0.34 eV (15%) in HSE06-D3(BJ), 0.43 eV (19%) in rev-vdW-DF2, 0.49 eV (21%) in RPBE. Of 8 differences over 0.3 eV between those cases, r²SCAN+rVV10 had the right sign in 8, and was off by 0.63 eV (39%) on average. Most of the references rest on desorption peaks with an assumed prefactor, and are uncertain by about 15%. The largest misses, on diamond, are each for one mechanism. RPBE has no dispersion term, so can put a state that dispersion binds, as it does a large adsorbed molecule, far too high. The methods' agreement is therefore also counted without it."], "members": [{"member": "strained by −3.0% in its plane", "r²SCAN+rVV10": 2.1, "HSE06-D3(BJ)": 2.27, "rev-vdW-DF2": 1.92, "RPBE": 1.4}, {"member": "strained by −1.5% in its plane", "r²SCAN+rVV10": 2.11, "HSE06-D3(BJ)": 2.29, "rev-vdW-DF2": 1.94, "RPBE": 1.42}, {"member": "none", "r²SCAN+rVV10": 2.11, "HSE06-D3(BJ)": 2.28, "rev-vdW-DF2": 1.94, "RPBE": 1.44}, {"member": "strained by +1.5% in its plane", "r²SCAN+rVV10": 2.09, "HSE06-D3(BJ)": 2.26, "rev-vdW-DF2": 1.91, "RPBE": 1.43}, {"member": "strained by +3.0% in its plane", "r²SCAN+rVV10": 2.14, "HSE06-D3(BJ)": 2.2, "rev-vdW-DF2": 1.74, "RPBE": 1.31}], "agreement": {"margin": 0.03, "all methods but RPBE": {"on_each_member's_sign": {"agree": 5, "disagree": 0}, "on_each_pair's_order": {"agree": 0, "disagree": 2, "too_close_to_tell": 8}}, "all methods": {"on_each_member's_sign": {"agree": 5, "disagree": 0}, "on_each_pair's_order": {"agree": 0, "disagree": 2, "too_close_to_tell": 8}}, "HSE06-D3(BJ) against r²SCAN+rVV10": {"on_each_member's_sign": {"agree": 5, "disagree": 0}, "on_each_pair's_order": {"agree": 0, "disagree": 2, "too_close_to_tell": 8}, "mean_difference": 0.15, "mean_absolute_difference_as_percent_of_the_mean_size": 7.1, "mean_absolute_difference_in_changes_between_members_as_percent_of_their_mean_size": null}, "rev-vdW-DF2 against r²SCAN+rVV10": {"on_each_member's_sign": {"agree": 5, "disagree": 0}, "on_each_pair's_order": {"agree": 0, "disagree": 2, "too_close_to_tell": 8}, "mean_difference": -0.22, "mean_absolute_difference_as_percent_of_the_mean_size": 10.4, "mean_absolute_difference_in_changes_between_members_as_percent_of_their_mean_size": null}, "RPBE against r²SCAN+rVV10": {"on_each_member's_sign": {"agree": 5, "disagree": 0}, "on_each_pair's_order": {"agree": 0, "disagree": 2, "too_close_to_tell": 8}, "mean_difference": -0.71, "mean_absolute_difference_as_percent_of_the_mean_size": 33.6, "mean_absolute_difference_in_changes_between_members_as_percent_of_their_mean_size": null}}}]}